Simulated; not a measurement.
{"formula": "ScSe", "space_group": "P-6m2", "property": "Bader charges", "method": {"name": "r²SCAN, with Bader's analysis of the density", "program": "our DFT code", "known_error": "In our tests on over 100 crystals, our DFT code's and VASP's mean charges of an element differed by 0.01 e in the median, and by about 0.3 e at most, in perchlorates, where our DFT code's match a calculation with all the electrons."}, "notes": ["A Bader charge is not an oxidation state: in a salt it's usually smaller, and in an alloy it also counts how the atoms share the space.", "Our own script averages the atoms' charges, and gives any maximum of the density on a bond between two like atoms of a non-metal or metalloid to those atoms.", "Electrons between the atoms, as in an electride, count as an atom's unless the density has a maximum there.", "The remaining notes are on the crystal's structure and ground state.", "r²SCAN can give a metal moments that are too large, or that the real one lacks, and can choose the wrong order."], "caution": "The crystal's structure or ground state is in some doubt; see the notes after the results.", "structure": {"cell": {"a": 3.668, "c": 3.56}, "sites": [["Sc", "1a", 0, 0, 0], ["Se", "1d", "1/3", "2/3", 0.5]], "relaxed_in": "r²SCAN", "starting_structure": "a calculated one from the Alexandria database"}, "values": {"mean_charges_e": {"Sc": 1.48, "Se": -1.48}, "mean_basin_volumes_Å3": {"Sc": 13.0, "Se": 28.5}}, "ground_state": {"method": "r²SCAN", "program": "our DFT code", "energy_above_hull_meV_per_atom": 62, "magnetic_order": "ferromagnetic"}, "notes_on_the_results": {"notes": ["The remaining notes are on the crystal's structure and ground state.", "The crystal lies 62 meV per atom above another structure of this formula, one built by analogy with a form of ScTe, in space group P6_3/mmc.", "Another structure of this formula, a measured one (COD 1537916) in space group Fm-3m, lies 29 meV per atom below the crystal."]}, "run_times": {"this_property": ["Our DFT code, r²SCAN single point with Bader charges (2 atoms, 6,480 k-points, spin-polarised): 41 s on 4 vCPUs (Intel Xeon)."]}}